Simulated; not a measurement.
{"material": "AuCu on InGaAs₂(001)", "family": "metallic compounds on III–V and II–VI semiconductors", "design": {"semiconductor": "InGaAs2", "face": "(001)", "contact": "AuCu"}, "name": "AuCu on InGaAs₂(001)", "semiconductor": "InGaAs2", "semiconductor_face": "(001)", "contact": "AuCu", "contact_structure": "relaxed from COD 9004223", "contact_space_group": "P4/mmm", "spin": "none, so any magnetic order is left out", "terminating_element": null, "segregated_element": null, "method": "Periodic cells of alternating semiconductor and contact, each with two interfaces and its own orientation of the contact, which takes the strain. The learned potential PET-MAD chose each cell's endings and arrangement. Our DFT code then relaxed all but the semiconductor's middle in r²SCAN (PAW, 480 eV). A barrier joins r²SCAN's Fermi level to the bulk's HSE06 band edges through the electrostatic potential in that middle, with spin–orbit coupling in the valence edge. It and the interface energy are means of the cell's two interfaces. The interface energy is against the bulk semiconductor and the strained contact, whose strain energy is the learned potential's, at the chemical potentials given, which are in the middle of any range that is left free, and against the pure element for any added atoms. That with no reservoir has each cell at the potentials that favour it least, of those that the two crystals allow with the difference between the two mixed elements held as given. A relaxation has settled once its forces are under 0.12 eV/Å and the next step promises under 0.03 eV, or once they are under 0.35 eV/Å and two steps have gained under 0.03 eV.", "check_against_measurements": {"summary": "This method failed its comparison with measurements on such contacts. Against 47 published barriers of cleanly laid contacts on III–V crystals, nearly all pure metals and two on an antimony-covered face, it was 0.30 eV off (root mean square), and 0.19 eV too low on average. The difference between two contacts on one crystal was 0.22 eV off, which is worse than the 0.17 eV of predicting none, though the difference between two semiconductors under one metal did beat that. These compounds, the ordered alloys and interface energies are unchecked. So these values are this method's, and aren't known to be a real contact's.", "properties": {}}, "notes": ["arsenic's chemical potential is against its layers as r²SCAN relaxed them, which lie much further apart than in grey arsenic", "every interface is clean and at 0 K; the search lets the outer 3 to 4 Å of each crystal mix, which for a reactive metal can take up most or all of the contact, as that may be only 11 Å thick", "the search is short and can miss the lowest arrangement, and the barriers have no image lowering or band bending", "the k-mesh is shifted to leave out the zone's centre, so states at a band's very edge aren't sampled; a negative barrier means that the Fermi level lies in the band, and its size is rough", "VASP supplied the band edges' small steps from the k-mesh to the true extrema, and the spin–orbit shift", "the two mixed elements' chemical potentials differ as the energies of formation of InAs and GaAs do, or as nearly as the contact allows", "InGaAs₂ is an ordered crystal, which stands for the alloy with equal parts"], "caution": "Some of these results are doubtful; see the notes after them.", "electron_barrier_eV": 0.04, "hole_barrier_eV": 0.48, "hse06_band_gap_eV": 0.52, "interface_energy_J_per_m2": 0.54, "interface_energy_with_no_reservoir_J_per_m2": 0.78, "values_are": "means over the cells", "cells_without_a_result": 0, "barrier_standard_error_eV": 0.07, "barrier_standard_error_is": "from the 0.14 eV by which such a contact's cells usually scatter", "chemical_potentials_against_the_elements_eV": {"In": -0.36, "Ga": -0.49, "As": -0.36, "Au": -0.06, "Cu": -0.06}, "cells": [{"contact_face": "(001)", "contact_strains_percent": [1.8, 1.8], "area_angstrom2": 69.0, "formula": "As32Au40Cu32Ga16In20", "electron_barrier_eV": 0.07, "hole_barrier_eV": 0.45, "interface_energy_J_per_m2": 0.4, "k_mesh": [4, 4, 1], "largest_force_eV_per_angstrom": 0.026, "relaxation_settled": true, "thickest_mixed_layer_angstrom": 0.0, "contact_atoms": 72, "contact_atoms_over_3.6_angstrom_from_the_semiconductors": 56, "structure_from_the_learned_potential": {"lattice_angstrom": [[8.308, 0.0, 0.0], [0.0, 8.308, 0.0], [-0.002, -0.026, 41.377]], "species": ["Cu", "Cu", "Cu", "Cu", "Cu", "Cu", "Cu", "Cu", "Au", "Au", "Au", "Au", "Au", "Au", "Au", "Au", "In", "In", "In", "In", "As", "As", "As", "As", "Ga", "Ga", "Ga", "Ga", "As", "As", "As", "As", "In", "In", "In", "In", "As", "As", "As", "As", "Ga", "Ga", "Ga", "Ga", "As", "As", "As", "As", "In", "In", "In", "In", "As", "As", "As", "As", "Ga", "Ga", "Ga", "Ga", "As", "As", "As", "As", "In", "In", "In", "In", "As", "As", "As", "As", "Ga", "Ga", "Ga", "Ga", "As", "As", "As", "As", "In", "In", "In", "In", "Au", "Au", "Au", "Au", "Au", "Au", "Au", "Au", "Cu", "Cu", "Cu", "Cu", "Cu", "Cu", "Cu", "Cu", "Au", "Au", "Au", "Au", "Au", "Au", "Au", "Au", "Cu", "Cu", "Cu", "Cu", "Cu", "Cu", "Cu", "Cu", "Au", "Au", "Au", "Au", "Au", "Au", "Au", "Au", "Cu", "Cu", "Cu", "Cu", "Cu", "Cu", "Cu", "Cu", "Au", "Au", "Au", "Au", "Au", "Au", "Au", "Au"], "cartesian_positions_angstrom": [[4.154, 0.013, -14.02], [4.155, 4.166, -14.02], [8.309, 0.011, -14.02], [8.309, 4.167, -14.02], [6.23, 2.088, -14.005], [2.077, 2.088, -14.005], [6.232, 6.242, -14.005], [2.076, 6.242, -14.005], [4.154, 6.244, -12.382], [8.308, 2.089, -12.382], [4.154, 2.09, -12.381], [8.308, 6.244, -12.38], [6.232, 0.011, -12.22], [6.233, 4.165, -12.22], [2.078, 4.165, -12.22], [2.078, 0.011, -12.22], [6.233, 2.09, -10.322], [6.232, 6.244, -10.322], [2.078, 2.09, -10.322], [2.078, 6.244, -10.322], [8.309, 6.235, -8.672], [4.155, 2.08, -8.672], [8.309, 2.08, -8.672], [4.155, 6.235, -8.672], [0.004, 0.003, -7.289], [8.312, 4.158, -7.289], [4.158, 0.004, -7.289], [4.158, 4.157, -7.289], [6.236, 8.308, -5.929], [6.236, 4.154, -5.929], [2.081, 0.0, -5.929], [2.081, 4.154, -5.929], [6.231, 6.231, -4.323], [6.231, 2.077, -4.323], [2.077, 6.231, -4.323], [2.077, 2.077, -4.323], [0.0, 6.231, -2.726], [8.308, 2.077, -2.726], [4.154, 6.231, -2.726], [4.154, 2.077, -2.726], [0.0, 0.0, -1.363], [8.308, 4.154, -1.363], [4.154, 0.0, -1.363], [4.154, 4.154, -1.363], [6.231, 8.308, 0.0], [6.231, 4.154, 0.0], [2.077, 0.0, 0.0], [2.077, 4.154, 0.0], [6.231, 6.231, 1.597], [6.231, 2.077, 1.597], [2.077, 6.231, 1.597], [2.077, 2.077, 1.597], [0.0, 6.231, 3.195], [8.308, 2.077, 3.195], [4.154, 6.231, 3.195], [4.154, 2.077, 3.195], [0.0, 0.0, 4.557], [8.308, 4.154, 4.557], [4.154, 0.0, 4.557], [4.154, 4.154, 4.557], [6.231, 8.303, 5.927], [6.231, 4.15, 5.927], [2.077, -0.005, 5.927], [2.077, 4.15, 5.927], [2.073, 6.226, 7.522], [2.073, 2.072, 7.522], [6.228, 6.226, 7.522], [6.227, 2.072, 7.522], [8.305, 2.07, 9.128], [4.151, 6.224, 9.128], [4.151, 2.07, 9.128], [8.305, 6.224, 9.128], [4.152, 4.146, 10.485], [4.152, 8.3, 10.485], [8.306, 8.301, 10.485], [8.306, 4.146, 10.485], [6.229, 4.139, 11.871], [2.074, 8.293, 11.871], [6.229, 8.293, 11.871], [2.074, 4.139, 11.871], [6.223, 2.062, 13.518], [2.068, 6.216, 13.518], [2.069, 2.062, 13.518], [6.223, 6.216, 13.518], [8.301, 2.06, 15.418], [4.147, 6.214, 15.418], [8.301, 6.214, 15.418], [4.147, 2.06, 15.419], [2.071, 4.138, 15.578], [6.225, 8.292, 15.578], [2.071, 8.292, 15.579], [6.225, 4.138, 15.579], [2.071, 6.215, 17.201], [2.071, 2.062, 17.201], [6.225, 6.216, 17.201], [6.225, 2.061, 17.201], [4.148, 4.138, 17.219], [4.149, 8.292, 17.219], [8.302, 8.292, 17.219], [8.303, 4.137, 17.219], [2.073, 8.293, 18.907], [8.304, 6.215, 18.9], [2.073, 4.139, 18.908], [8.304, 2.061, 18.9], [6.227, 8.293, 18.908], [4.15, 6.216, 18.9], [6.227, 4.139, 18.907], [4.15, 2.061, 18.9], [8.304, 8.292, 20.598], [6.227, 6.216, 20.594], [8.304, 4.139, 20.598], [6.227, 2.062, 20.594], [4.15, 8.293, 20.598], [2.073, 6.216, 20.594], [4.15, 4.139, 20.598], [2.073, 2.062, 20.594], [2.074, 8.293, 22.288], [8.305, 6.216, 22.289], [2.074, 4.139, 22.287], [8.305, 2.062, 22.289], [6.228, 8.293, 22.287], [4.151, 6.216, 22.289], [6.228, 4.139, 22.288], [4.151, 2.062, 22.289], [8.305, 8.294, 23.978], [6.228, 6.216, 23.982], [8.305, 4.139, 23.978], [6.229, 2.062, 23.982], [4.151, 8.294, 23.978], [2.075, 6.216, 23.982], [4.151, 4.14, 23.978], [2.074, 2.062, 23.982], [2.075, 8.294, 25.677], [8.306, 6.217, 25.667], [2.075, 4.139, 25.677], [8.306, 2.063, 25.668], [6.229, 8.294, 25.677], [4.152, 6.217, 25.668], [6.229, 4.139, 25.677], [4.152, 2.063, 25.667]]}, "structure_relaxed_in_r2scan": {"lattice_angstrom": [[8.308, 0.0, 0.0], [0.0, 8.308, 0.0], [-0.006, -0.025, 41.269]], "species": ["Cu", "Cu", "Cu", "Cu", "Cu", "Cu", "Cu", "Cu", "Au", "Au", "Au", "Au", "Au", "Au", "Au", "Au", "In", "In", "In", "In", "As", "As", "As", "As", "Ga", "Ga", "Ga", "Ga", "As", "As", "As", "As", "In", "In", "In", "In", "As", "As", "As", "As", "Ga", "Ga", "Ga", "Ga", "As", "As", "As", "As", "In", "In", "In", "In", "As", "As", "As", "As", "Ga", "Ga", "Ga", "Ga", "As", "As", "As", "As", "In", "In", "In", "In", "As", "As", "As", "As", "Ga", "Ga", "Ga", "Ga", "As", "As", "As", "As", "In", "In", "In", "In", "Au", "Au", "Au", "Au", "Au", "Au", "Au", "Au", "Cu", "Cu", "Cu", "Cu", "Cu", "Cu", "Cu", "Cu", "Au", "Au", "Au", "Au", "Au", "Au", "Au", "Au", "Cu", "Cu", "Cu", "Cu", "Cu", "Cu", "Cu", "Cu", "Au", "Au", "Au", "Au", "Au", "Au", "Au", "Au", "Cu", "Cu", "Cu", "Cu", "Cu", "Cu", "Cu", "Cu", "Au", "Au", "Au", "Au", "Au", "Au", "Au", "Au"], "cartesian_positions_angstrom": [[4.154, 0.012, -13.984], [4.154, 4.164, -13.984], [8.308, 0.01, -13.984], [8.308, 4.166, -13.984], [6.23, 2.087, -13.981], [2.077, 2.087, -13.981], [6.231, 6.241, -13.981], [2.076, 6.241, -13.981], [4.154, 6.242, -12.375], [8.308, 2.088, -12.375], [4.154, 2.088, -12.374], [8.308, 6.242, -12.374], [6.231, 0.01, -12.197], [6.231, 4.164, -12.197], [2.077, 4.164, -12.197], [2.077, 0.01, -12.197], [6.231, 2.086, -10.334], [6.231, 6.241, -10.334], [2.077, 2.086, -10.334], [2.077, 6.24, -10.334], [8.308, 6.236, -8.674], [4.154, 2.081, -8.674], [8.308, 2.081, -8.674], [4.154, 6.236, -8.674], [0.001, 0.003, -7.302], [8.309, 4.158, -7.302], [4.155, 0.004, -7.302], [4.155, 4.158, -7.302], [6.232, 8.309, -5.926], [6.232, 4.155, -5.926], [2.078, 0.001, -5.926], [2.078, 4.155, -5.926], [6.231, 6.231, -4.323], [6.231, 2.077, -4.323], [2.077, 6.231, -4.323], [2.077, 2.077, -4.323], [0.0, 6.231, -2.726], [8.308, 2.077, -2.726], [4.154, 6.231, -2.726], [4.154, 2.077, -2.726], [0.0, 0.0, -1.363], [8.308, 4.154, -1.363], [4.154, 0.0, -1.363], [4.154, 4.154, -1.363], [6.231, 8.308, 0.0], [6.231, 4.154, 0.0], [2.077, 0.0, 0.0], [2.077, 4.154, 0.0], [6.231, 6.231, 1.597], [6.231, 2.077, 1.597], [2.077, 6.231, 1.597], [2.077, 2.077, 1.597], [0.0, 6.231, 3.195], [8.308, 2.077, 3.195], [4.154, 6.231, 3.195], [4.154, 2.077, 3.195], [0.0, 0.0, 4.557], [8.308, 4.154, 4.557], [4.154, 0.0, 4.557], [4.154, 4.154, 4.557], [6.231, 8.305, 5.932], [6.231, 4.151, 5.932], [2.076, -0.003, 5.932], [2.077, 4.151, 5.932], [2.074, 6.227, 7.541], [2.074, 2.073, 7.541], [6.228, 6.227, 7.541], [6.228, 2.073, 7.541], [8.305, 2.069, 9.145], [4.151, 6.224, 9.145], [4.151, 2.069, 9.145], [8.305, 6.224, 9.145], [4.15, 4.146, 10.523], [4.15, 8.3, 10.523], [8.304, 8.3, 10.523], [8.304, 4.146, 10.523], [6.226, 4.144, 11.899], [2.072, 8.298, 11.899], [6.226, 8.298, 11.899], [2.072, 4.144, 11.899], [6.223, 2.065, 13.563], [2.069, 6.22, 13.563], [2.07, 2.065, 13.563], [6.224, 6.219, 13.563], [8.301, 2.062, 15.43], [4.146, 6.217, 15.43], [8.301, 6.217, 15.43], [4.146, 2.062, 15.43], [2.07, 4.14, 15.611], [6.224, 8.294, 15.611], [2.07, 8.294, 15.612], [6.224, 4.14, 15.612], [2.07, 6.216, 17.221], [2.069, 2.063, 17.221], [6.223, 6.217, 17.221], [6.224, 2.062, 17.221], [4.146, 4.14, 17.225], [4.147, 8.293, 17.225], [8.3, 8.294, 17.225], [8.301, 4.139, 17.225], [2.07, 8.294, 18.912], [8.301, 6.216, 18.906], [2.07, 4.14, 18.913], [8.301, 2.062, 18.908], [6.224, 8.294, 18.913], [4.147, 6.216, 18.908], [6.224, 4.139, 18.912], [4.147, 2.062, 18.906], [8.302, 8.293, 20.583], [6.225, 6.216, 20.585], [8.301, 4.14, 20.583], [6.224, 2.063, 20.585], [4.147, 8.294, 20.583], [2.07, 6.217, 20.585], [4.148, 4.139, 20.583], [2.071, 2.062, 20.585], [2.071, 8.294, 22.254], [8.302, 6.217, 22.272], [2.071, 4.14, 22.253], [8.302, 2.062, 22.271], [6.225, 8.294, 22.253], [4.148, 6.217, 22.271], [6.225, 4.14, 22.254], [4.148, 2.063, 22.272], [8.302, 8.295, 23.941], [6.224, 6.217, 23.938], [8.302, 4.139, 23.941], [6.226, 2.062, 23.938], [4.148, 8.293, 23.941], [2.072, 6.216, 23.938], [4.148, 4.141, 23.941], [2.07, 2.063, 23.938], [2.071, 8.294, 25.612], [8.302, 6.217, 25.605], [2.071, 4.14, 25.612], [8.302, 2.063, 25.607], [6.225, 8.294, 25.612], [4.148, 6.217, 25.607], [6.225, 4.14, 25.612], [4.148, 2.063, 25.605]]}}, {"contact_face": "(001)", "contact_strains_percent": [1.8, 1.8], "area_angstrom2": 86.3, "formula": "As40Au51Cu40Ga20In26", "electron_barrier_eV": 0.02, "hole_barrier_eV": 0.5, "interface_energy_J_per_m2": 0.61, "rough_electron_barriers_at_the_semiconductors_upper_and_lower_faces_from_the_field_in_its_middle_eV": [0.08, -0.04], "k_mesh": [4, 4, 1], "largest_force_eV_per_angstrom": 0.036, "relaxation_settled": true, "thickest_mixed_layer_angstrom": 0.1, "contact_atoms": 91, "contact_atoms_over_3.6_angstrom_from_the_semiconductors": 69, "structure_from_the_learned_potential": {"lattice_angstrom": [[4.154, 8.308, 0.0], [-8.308, 4.154, 0.0], [2.5, -0.726, 41.762]], "species": ["Cu", "Cu", "Cu", "Cu", "Cu", "Cu", "Cu", "Cu", "Cu", "Cu", "Au", "Au", "Au", "Au", "Au", "Au", "Au", "Au", "Au", "Au", "In", "Au", "In", "In", "In", "In", "In", "As", "As", "As", "As", "As", "Ga", "Ga", "Ga", "Ga", "Ga", "As", "As", "As", "As", "As", "In", "In", "In", "In", "In", "As", "As", "As", "As", "As", "Ga", "Ga", "Ga", "Ga", "Ga", "As", "As", "As", "As", "As", "In", "In", "In", "In", "In", "As", "As", "As", "As", "As", "Ga", "Ga", "Ga", "Ga", "Ga", "As", "As", "As", "As", "As", "In", "In", "In", "In", "In", "As", "As", "As", "As", "As", "Ga", "Ga", "Ga", "Ga", "Ga", "As", "As", "As", "As", "As", "In", "In", "In", "In", "In", "Au", "Au", "Au", "Au", "Au", "Au", "Au", "Au", "Au", "Au", "Cu", "Cu", "Cu", "Cu", "Cu", "Cu", "Cu", "Cu", "Cu", "Cu", "Au", "Au", "Au", "Au", "Au", "Au", "Au", "Au", "Au", "Au", "Cu", "Cu", "Cu", "Cu", "Cu", "Cu", "Cu", "Cu", "Cu", "Cu", "Au", "Au", "Au", "Au", "Au", "Au", "Au", "Au", "Au", "Au", "Cu", "Cu", "Cu", "Cu", "Cu", "Cu", "Cu", "Cu", "Cu", "Cu", "Au", "Au", "Au", "Au", "Au", "Au", "Au", "Au", "Au", "Au"], "cartesian_positions_angstrom": [[-0.215, 4.255, -14.368], [-3.211, 4.646, -14.312], [-5.54, 8.018, -14.342], [-6.012, 5.006, -14.304], [-2.77, 7.68, -14.322], [-0.634, 1.209, -14.261], [0.237, 7.282, -14.279], [3.17, 6.849, -14.237], [-2.309, 10.481, -14.252], [0.534, 9.951, -14.243], [-1.473, 5.978, -12.815], [-1.902, 2.93, -12.729], [1.053, 2.586, -12.759], [1.492, 5.513, -12.68], [-4.39, 6.382, -12.62], [-4.808, 3.383, -12.549], [-3.995, 9.265, -12.554], [-3.495, 12.139, -12.384], [1.871, 8.399, -12.392], [-1.087, 8.797, -12.456], [-0.163, 4.266, -10.817], [-2.991, 4.558, -10.697], [2.133, 6.705, -10.255], [-2.132, 10.426, -10.401], [-6.26, 5.554, -10.477], [-2.013, 7.206, -10.28], [-2.162, 1.704, -10.166], [0.002, 6.309, -8.667], [0.051, 2.043, -8.71], [-4.196, 6.182, -8.828], [-0.092, 10.4, -8.642], [-4.139, 10.416, -8.674], [-4.102, 4.18, -7.307], [-4.184, 8.306, -7.348], [0.04, -0.001, -7.244], [0.012, 4.158, -7.308], [-0.015, 8.361, -7.223], [-6.182, 4.165, -5.924], [2.079, 4.146, -5.947], [2.09, 8.314, -5.916], [-2.052, 4.157, -5.938], [-2.122, 8.295, -5.934], [-2.077, 10.385, -4.323], [-6.231, 6.231, -4.323], [2.077, 6.231, -4.323], [-2.077, 2.077, -4.323], [-2.077, 6.231, -4.323], [-4.154, 2.077, -2.726], [-4.154, 6.231, -2.726], [-4.154, 10.385, -2.726], [0.0, 2.077, -2.726], [0.0, 6.231, -2.726], [-4.154, 4.154, -1.363], [-4.154, 8.308, -1.363], [0.0, 0.0, -1.363], [0.0, 4.154, -1.363], [0.0, 8.308, -1.363], [-6.231, 4.154, 0.0], [2.077, 4.154, 0.0], [2.077, 8.308, 0.0], [-2.077, 4.154, 0.0], [-2.077, 8.308, 0.0], [-2.077, 10.385, 1.597], [-6.231, 6.231, 1.597], [2.077, 6.231, 1.597], [-2.077, 2.077, 1.597], [-2.077, 6.231, 1.597], [-4.154, 2.077, 3.195], [-4.154, 6.231, 3.195], [-4.154, 10.385, 3.195], [0.0, 2.077, 3.195], [0.0, 6.231, 3.195], [-4.154, 4.154, 4.557], [-4.154, 8.308, 4.557], [0.0, 0.0, 4.557], [0.0, 4.154, 4.557], [0.0, 8.308, 4.557], [-6.228, 4.157, 5.927], [2.075, 4.141, 5.928], [2.078, 8.315, 5.919], [-2.077, 4.15, 5.934], [-2.077, 8.293, 5.919], [-2.063, 10.373, 7.501], [2.055, 6.234, 7.502], [-2.1, 6.229, 7.534], [-2.059, 2.071, 7.534], [-6.235, 6.226, 7.54], [-4.157, 10.378, 9.065], [0.005, 10.335, 9.127], [-0.011, 6.266, 9.129], [0.004, 2.108, 9.155], [-4.163, 6.188, 9.154], [-4.134, 12.437, 10.433], [-4.176, 8.319, 10.435], [-4.138, 4.065, 10.502], [-0.021, 4.227, 10.506], [-0.006, 8.301, 10.552], [2.087, 4.247, 11.847], [-6.243, 4.037, 11.846], [2.145, 8.274, 11.885], [-2.152, 8.309, 11.894], [-2.08, 4.134, 11.922], [-6.24, 6.219, 13.268], [-2.691, 6.24, 13.422], [-1.473, 2.026, 13.424], [2.434, 6.268, 13.583], [-2.443, 10.324, 13.583], [0.48, 2.284, 15.431], [-4.642, 6.011, 15.428], [-3.964, 11.839, 15.5], [-4.348, 8.923, 15.502], [1.426, 8.134, 15.579], [-1.427, 8.474, 15.584], [-5.178, 3.126, 15.684], [1.019, 5.171, 15.691], [-2.394, 2.724, 15.855], [-1.767, 5.572, 15.858], [-6.02, 7.568, 17.182], [-6.452, 4.877, 17.186], [-0.993, 0.99, 17.29], [-2.721, 10.142, 17.269], [2.715, 6.472, 17.269], [-3.168, 7.307, 17.285], [0.134, 9.679, 17.36], [-0.138, 6.929, 17.358], [-0.541, 3.856, 17.374], [-3.623, 4.435, 17.374], [1.076, 5.182, 18.982], [0.647, 2.251, 19.011], [-3.921, 11.827, 18.971], [-4.393, 8.933, 18.963], [-1.857, 5.614, 18.985], [-2.305, 2.688, 18.991], [1.488, 8.104, 19.05], [-4.805, 6.049, 19.008], [-5.236, 3.115, 18.99], [-1.495, 8.502, 19.047], [-0.614, 3.947, 20.666], [-1.012, 1.047, 20.694], [2.72, 6.422, 20.699], [-6.026, 7.693, 20.706], [-3.544, 4.368, 20.67], [0.189, 9.77, 20.688], [-0.202, 6.831, 20.686], [-6.436, 4.768, 20.708], [-2.735, 10.171, 20.702], [-3.149, 7.252, 20.699], [1.034, 5.183, 22.399], [0.632, 2.293, 22.39], [-3.952, 11.84, 22.388], [-4.379, 8.918, 22.408], [-1.871, 5.597, 22.378], [-2.276, 2.706, 22.357], [1.455, 8.094, 22.363], [-4.783, 6.023, 22.407], [-5.196, 3.117, 22.377], [-1.469, 8.502, 22.37], [-0.609, 3.916, 24.097], [-1.034, 1.04, 24.061], [2.686, 6.429, 24.084], [-6.037, 7.678, 24.145], [-3.523, 4.35, 24.066], [0.215, 9.764, 24.024], [-0.219, 6.849, 24.061], [-6.442, 4.791, 24.086], [-2.716, 10.186, 24.053], [-3.135, 7.272, 24.094], [1.019, 5.215, 25.804], [0.596, 2.238, 25.833], [-3.945, 11.837, 25.753], [-4.344, 8.966, 25.814], [-1.871, 5.597, 25.738], [-2.295, 2.653, 25.763], [1.426, 8.105, 25.734], [-4.767, 5.994, 25.803], [-5.176, 3.104, 25.741], [-1.456, 8.562, 25.721]]}, "structure_relaxed_in_r2scan": {"lattice_angstrom": [[4.154, 8.308, 0.0], [-8.308, 4.154, 0.0], [2.502, -0.692, 41.7]], "species": ["Cu", "Cu", "Cu", "Cu", "Cu", "Cu", "Cu", "Cu", "Cu", "Cu", "Au", "Au", "Au", "Au", "Au", "Au", "Au", "Au", "Au", "Au", "In", "Au", "In", "In", "In", "In", "In", "As", "As", "As", "As", "As", "Ga", "Ga", "Ga", "Ga", "Ga", "As", "As", "As", "As", "As", "In", "In", "In", "In", "In", "As", "As", "As", "As", "As", "Ga", "Ga", "Ga", "Ga", "Ga", "As", "As", "As", "As", "As", "In", "In", "In", "In", "In", "As", "As", "As", "As", "As", "Ga", "Ga", "Ga", "Ga", "Ga", "As", "As", "As", "As", "As", "In", "In", "In", "In", "In", "As", "As", "As", "As", "As", "Ga", "Ga", "Ga", "Ga", "Ga", "As", "As", "As", "As", "As", "In", "In", "In", "In", "In", "Au", "Au", "Au", "Au", "Au", "Au", "Au", "Au", "Au", "Au", "Cu", "Cu", "Cu", "Cu", "Cu", "Cu", "Cu", "Cu", "Cu", "Cu", "Au", "Au", "Au", "Au", "Au", "Au", "Au", "Au", "Au", "Au", "Cu", "Cu", "Cu", "Cu", "Cu", "Cu", "Cu", "Cu", "Cu", "Cu", "Au", "Au", "Au", "Au", "Au", "Au", "Au", "Au", "Au", "Au", "Cu", "Cu", "Cu", "Cu", "Cu", "Cu", "Cu", "Cu", "Cu", "Cu", "Au", "Au", "Au", "Au", "Au", "Au", "Au", "Au", "Au", "Au"], "cartesian_positions_angstrom": [[-0.197, 4.234, -14.36], [-3.22, 4.633, -14.312], [-5.508, 8.002, -14.336], [-5.992, 4.988, -14.307], [-2.782, 7.663, -14.323], [-0.609, 1.186, -14.244], [0.259, 7.274, -14.247], [3.178, 6.839, -14.222], [-2.307, 10.456, -14.245], [0.526, 9.919, -14.216], [-1.468, 5.976, -12.837], [-1.887, 2.914, -12.763], [1.084, 2.569, -12.771], [1.528, 5.487, -12.674], [-4.376, 6.355, -12.633], [-4.803, 3.351, -12.552], [-3.979, 9.255, -12.535], [-3.49, 12.134, -12.395], [1.876, 8.391, -12.38], [-1.099, 8.78, -12.426], [-0.142, 4.255, -10.849], [-2.954, 4.545, -10.764], [2.102, 6.714, -10.249], [-2.121, 10.457, -10.385], [-6.234, 5.507, -10.482], [-2.03, 7.221, -10.291], [-2.198, 1.716, -10.186], [-0.028, 6.324, -8.646], [0.042, 2.061, -8.728], [-4.185, 6.192, -8.826], [-0.103, 10.382, -8.602], [-4.15, 10.406, -8.674], [-4.103, 4.185, -7.318], [-4.204, 8.297, -7.347], [0.033, 0.0, -7.265], [-0.0, 4.162, -7.314], [-0.029, 8.35, -7.197], [-6.19, 4.166, -5.926], [2.064, 4.154, -5.939], [2.093, 8.317, -5.911], [-2.058, 4.158, -5.931], [-2.143, 8.298, -5.919], [-2.077, 10.385, -4.323], [-6.231, 6.231, -4.323], [2.077, 6.231, -4.323], [-2.077, 2.077, -4.323], [-2.077, 6.231, -4.323], [-4.154, 2.077, -2.726], [-4.154, 6.231, -2.726], [-4.154, 10.385, -2.726], [0.0, 2.077, -2.726], [0.0, 6.231, -2.726], [-4.154, 4.154, -1.363], [-4.154, 8.308, -1.363], [0.0, 0.0, -1.363], [0.0, 4.154, -1.363], [0.0, 8.308, -1.363], [-6.231, 4.154, 0.0], [2.077, 4.154, 0.0], [2.077, 8.308, 0.0], [-2.077, 4.154, 0.0], [-2.077, 8.308, 0.0], [-2.077, 10.385, 1.597], [-6.231, 6.231, 1.597], [2.077, 6.231, 1.597], [-2.077, 2.077, 1.597], [-2.077, 6.231, 1.597], [-4.154, 2.077, 3.195], [-4.154, 6.231, 3.195], [-4.154, 10.385, 3.195], [0.0, 2.077, 3.195], [0.0, 6.231, 3.195], [-4.154, 4.154, 4.557], [-4.154, 8.308, 4.557], [0.0, 0.0, 4.557], [0.0, 4.154, 4.557], [0.0, 8.308, 4.557], [-6.229, 4.156, 5.923], [2.073, 4.139, 5.923], [2.077, 8.31, 5.914], [-2.078, 4.149, 5.93], [-2.079, 8.294, 5.915], [-2.065, 10.372, 7.506], [2.054, 6.229, 7.505], [-2.106, 6.228, 7.537], [-2.061, 2.066, 7.535], [-6.235, 6.223, 7.547], [-4.16, 10.37, 9.067], [0.004, 10.324, 9.124], [-0.016, 6.262, 9.122], [-0.002, 2.096, 9.155], [-4.166, 6.178, 9.162], [-4.141, 12.424, 10.446], [-4.182, 8.312, 10.449], [-4.14, 4.051, 10.511], [-0.029, 4.219, 10.503], [-0.008, 8.29, 10.559], [2.07, 4.24, 11.826], [-6.251, 4.027, 11.835], [2.132, 8.269, 11.889], [-2.145, 8.296, 11.892], [-2.082, 4.126, 11.908], [-6.214, 6.213, 13.288], [-2.746, 6.221, 13.429], [-1.45, 2.023, 13.445], [2.426, 6.246, 13.599], [-2.417, 10.316, 13.605], [0.484, 2.275, 15.453], [-4.64, 6.021, 15.462], [-3.947, 11.828, 15.532], [-4.353, 8.94, 15.525], [1.439, 8.151, 15.584], [-1.43, 8.462, 15.594], [-5.174, 3.11, 15.708], [1.026, 5.186, 15.724], [-2.387, 2.722, 15.873], [-1.762, 5.583, 15.862], [-6.022, 7.563, 17.206], [-6.434, 4.882, 17.205], [-0.985, 0.991, 17.315], [-2.71, 10.121, 17.293], [2.713, 6.494, 17.298], [-3.168, 7.314, 17.308], [0.143, 9.671, 17.376], [-0.134, 6.943, 17.37], [-0.533, 3.864, 17.387], [-3.622, 4.438, 17.384], [1.082, 5.188, 18.984], [0.652, 2.255, 19.018], [-3.912, 11.827, 18.971], [-4.394, 8.938, 18.962], [-1.858, 5.615, 18.985], [-2.3, 2.694, 18.991], [1.488, 8.108, 19.068], [-4.798, 6.048, 19.018], [-5.235, 3.113, 18.989], [-1.484, 8.5, 19.064], [-0.607, 3.952, 20.66], [-1.0, 1.048, 20.686], [2.733, 6.424, 20.697], [-6.018, 7.698, 20.701], [-3.533, 4.375, 20.663], [0.201, 9.783, 20.683], [-0.202, 6.817, 20.685], [-6.43, 4.773, 20.702], [-2.745, 10.168, 20.694], [-3.151, 7.263, 20.692], [1.037, 5.186, 22.38], [0.64, 2.297, 22.378], [-3.946, 11.85, 22.383], [-4.381, 8.923, 22.408], [-1.866, 5.601, 22.381], [-2.265, 2.709, 22.336], [1.461, 8.096, 22.343], [-4.774, 6.025, 22.39], [-5.198, 3.116, 22.351], [-1.46, 8.512, 22.34], [-0.593, 3.918, 24.078], [-1.031, 1.044, 24.042], [2.691, 6.437, 24.071], [-6.038, 7.685, 24.127], [-3.522, 4.342, 24.032], [0.229, 9.77, 24.002], [-0.21, 6.864, 24.036], [-6.429, 4.802, 24.064], [-2.708, 10.194, 24.032], [-3.13, 7.288, 24.062], [1.028, 5.226, 25.783], [0.599, 2.245, 25.814], [-3.931, 11.852, 25.724], [-4.333, 8.982, 25.785], [-1.867, 5.606, 25.679], [-2.287, 2.655, 25.727], [1.431, 8.11, 25.71], [-4.75, 6.006, 25.763], [-5.164, 3.112, 25.705], [-1.448, 8.582, 25.681]]}}, {"contact_face": "(001)", "contact_strains_percent": [-4.0, -4.0], "area_angstrom2": 69.0, "formula": "As32Au37Cu27Ga16In20", "electron_barrier_eV": 0.01, "hole_barrier_eV": 0.51, "interface_energy_J_per_m2": 0.49, "k_mesh": [4, 4, 1], "largest_force_eV_per_angstrom": 0.056, "relaxation_settled": true, "thickest_mixed_layer_angstrom": 0.0, "contact_atoms": 64, "contact_atoms_over_3.6_angstrom_from_the_semiconductors": 45, "structure_from_the_learned_potential": {"lattice_angstrom": [[8.308, 0.0, 0.0], [0.0, 8.308, 0.0], [3.627, -2.069, 39.592]], "species": ["Cu", "Cu", "Cu", "Cu", "Cu", "Cu", "Cu", "Cu", "Cu", "Au", "Au", "Au", "Au", "Au", "Au", "Au", "Au", "Au", "Au", "In", "In", "In", "In", "As", "As", "As", "As", "Ga", "Ga", "Ga", "Ga", "As", "As", "As", "As", "In", "In", "In", "In", "As", "As", "As", "As", "Ga", "Ga", "Ga", "Ga", "As", "As", "As", "As", "In", "In", "In", "In", "As", "As", "As", "As", "Ga", "Ga", "Ga", "Ga", "As", "As", "As", "As", "In", "In", "In", "In", "As", "As", "As", "As", "Ga", "Ga", "Ga", "Ga", "As", "As", "As", "As", "In", "In", "In", "In", "Au", "Au", "Au", "Au", "Au", "Au", "Au", "Au", "Au", "Cu", "Cu", "Cu", "Cu", "Cu", "Cu", "Cu", "Cu", "Cu", "Au", "Au", "Au", "Au", "Au", "Au", "Au", "Au", "Au", "Cu", "Cu", "Cu", "Cu", "Cu", "Cu", "Cu", "Cu", "Cu", "Au", "Au", "Au", "Au", "Au", "Au", "Au", "Au", "Au"], "cartesian_positions_angstrom": [[0.508, 4.165, -14.531], [3.324, 4.164, -14.511], [6.026, 4.164, -14.516], [6.058, 6.972, -14.475], [6.058, 1.361, -14.474], [3.272, 6.995, -14.451], [3.272, 1.339, -14.45], [0.512, 1.301, -14.442], [0.513, 7.032, -14.442], [1.923, 5.547, -12.719], [1.922, 2.786, -12.714], [7.438, 5.55, -12.693], [7.437, 2.785, -12.689], [4.667, 5.541, -12.618], [4.668, 2.788, -12.616], [4.659, 0.011, -12.552], [7.423, 0.014, -12.422], [1.89, 8.322, -12.367], [0.542, 4.173, -10.588], [6.205, 6.623, -10.408], [6.206, 1.712, -10.404], [2.079, 6.643, -10.18], [2.078, 1.697, -10.178], [8.232, 6.259, -8.679], [8.234, 2.056, -8.674], [4.197, 2.046, -8.699], [4.196, 6.274, -8.702], [0.01, 0.004, -7.236], [8.292, 4.158, -7.295], [4.192, 0.004, -7.277], [4.167, 4.161, -7.342], [6.241, 8.308, -5.901], [6.22, 4.155, -5.935], [2.109, -0.0, -5.923], [2.086, 4.155, -5.963], [6.231, 6.231, -4.323], [6.231, 2.077, -4.323], [2.077, 6.231, -4.323], [2.077, 2.077, -4.323], [0.0, 6.231, -2.726], [8.308, 2.077, -2.726], [4.154, 6.231, -2.726], [4.154, 2.077, -2.726], [0.0, 0.0, -1.363], [8.308, 4.154, -1.363], [4.154, 0.0, -1.363], [4.154, 4.154, -1.363], [6.231, 8.308, 0.0], [6.231, 4.154, 0.0], [2.077, 0.0, 0.0], [2.077, 4.154, 0.0], [6.231, 6.231, 1.597], [6.231, 2.077, 1.597], [2.077, 6.231, 1.597], [2.077, 2.077, 1.597], [0.0, 6.231, 3.195], [8.308, 2.077, 3.195], [4.154, 6.231, 3.195], [4.154, 2.077, 3.195], [0.0, 0.0, 4.557], [8.308, 4.154, 4.557], [4.154, 0.0, 4.557], [4.154, 4.154, 4.557], [6.225, 8.298, 5.926], [6.225, 4.157, 5.926], [2.084, -0.011, 5.926], [2.084, 4.157, 5.926], [2.085, 2.073, 7.505], [6.216, 2.073, 7.507], [2.086, 6.227, 7.535], [6.214, 6.228, 7.536], [8.306, 2.07, 9.08], [8.306, 6.227, 9.117], [4.15, 2.07, 9.133], [4.15, 6.226, 9.176], [8.305, 4.129, 10.442], [8.305, 0.014, 10.448], [4.151, 4.126, 10.519], [4.149, 0.016, 10.522], [2.041, 4.092, 11.875], [6.261, 4.093, 11.875], [6.259, 0.038, 11.877], [2.042, 0.034, 11.88], [6.582, 6.22, 13.36], [1.713, 6.215, 13.365], [6.592, 2.066, 13.561], [1.698, 2.065, 13.564], [8.298, 6.246, 15.521], [8.299, 0.711, 15.596], [8.3, 3.475, 15.61], [5.516, 3.491, 15.761], [2.776, 3.491, 15.763], [5.513, 0.696, 15.778], [2.776, 0.696, 15.783], [5.503, 6.247, 15.848], [2.783, 6.247, 15.856], [6.997, 7.641, 17.572], [6.993, 4.855, 17.575], [1.284, 7.642, 17.572], [1.29, 4.853, 17.574], [6.952, 2.098, 17.595], [1.33, 2.098, 17.595], [4.145, 2.103, 17.624], [4.146, 4.826, 17.641], [4.147, 7.663, 17.645], [2.75, 6.25, 19.442], [2.751, 3.478, 19.477], [2.751, 0.714, 19.471], [8.297, 6.25, 19.482], [8.297, 3.476, 19.5], [8.296, 0.715, 19.496], [5.537, 6.25, 19.447], [5.536, 3.478, 19.478], [5.536, 0.715, 19.473], [1.378, 4.871, 21.352], [1.381, 2.096, 21.368], [1.379, 7.632, 21.35], [6.903, 4.871, 21.355], [6.901, 2.096, 21.372], [6.902, 7.632, 21.353], [4.141, 4.87, 21.346], [4.143, 2.096, 21.365], [4.141, 7.633, 21.344], [2.756, 6.251, 23.222], [2.759, 3.492, 23.244], [2.759, 0.701, 23.243], [8.294, 6.252, 23.236], [8.296, 3.492, 23.23], [8.296, 0.702, 23.228], [5.525, 6.251, 23.228], [5.528, 3.492, 23.252], [5.527, 0.701, 23.251]]}, "structure_relaxed_in_r2scan": {"lattice_angstrom": [[8.308, 0.0, 0.0], [0.0, 8.308, 0.0], [3.626, -2.072, 39.517]], "species": ["Cu", "Cu", "Cu", "Cu", "Cu", "Cu", "Cu", "Cu", "Cu", "Au", "Au", "Au", "Au", "Au", "Au", "Au", "Au", "Au", "Au", "In", "In", "In", "In", "As", "As", "As", "As", "Ga", "Ga", "Ga", "Ga", "As", "As", "As", "As", "In", "In", "In", "In", "As", "As", "As", "As", "Ga", "Ga", "Ga", "Ga", "As", "As", "As", "As", "In", "In", "In", "In", "As", "As", "As", "As", "Ga", "Ga", "Ga", "Ga", "As", "As", "As", "As", "In", "In", "In", "In", "As", "As", "As", "As", "Ga", "Ga", "Ga", "Ga", "As", "As", "As", "As", "In", "In", "In", "In", "Au", "Au", "Au", "Au", "Au", "Au", "Au", "Au", "Au", "Cu", "Cu", "Cu", "Cu", "Cu", "Cu", "Cu", "Cu", "Cu", "Au", "Au", "Au", "Au", "Au", "Au", "Au", "Au", "Au", "Cu", "Cu", "Cu", "Cu", "Cu", "Cu", "Cu", "Cu", "Cu", "Au", "Au", "Au", "Au", "Au", "Au", "Au", "Au", "Au"], "cartesian_positions_angstrom": [[0.502, 4.163, -14.533], [3.337, 4.163, -14.508], [6.061, 4.164, -14.487], [6.079, 6.976, -14.456], [6.08, 1.355, -14.455], [3.3, 7.004, -14.436], [3.298, 1.329, -14.434], [0.517, 1.306, -14.429], [0.516, 7.027, -14.43], [1.94, 5.544, -12.744], [1.94, 2.788, -12.738], [7.456, 5.546, -12.674], [7.456, 2.785, -12.669], [4.687, 5.539, -12.628], [4.687, 2.79, -12.626], [4.688, 0.01, -12.527], [7.458, 0.011, -12.439], [1.912, 8.319, -12.426], [0.679, 4.168, -10.609], [6.187, 6.644, -10.437], [6.188, 1.681, -10.434], [2.071, 6.676, -10.213], [2.067, 1.654, -10.212], [8.215, 6.247, -8.691], [8.214, 2.06, -8.686], [4.187, 2.055, -8.703], [4.188, 6.258, -8.705], [-0.01, 0.0, -7.25], [8.274, 4.154, -7.298], [4.183, 0.001, -7.296], [4.157, 4.156, -7.35], [6.224, 8.308, -5.895], [6.204, 4.155, -5.924], [2.096, 0.0, -5.93], [2.075, 4.155, -5.959], [6.231, 6.231, -4.323], [6.231, 2.077, -4.323], [2.077, 6.231, -4.323], [2.077, 2.077, -4.323], [0.0, 6.231, -2.726], [8.308, 2.077, -2.726], [4.154, 6.231, -2.726], [4.154, 2.077, -2.726], [0.0, 0.0, -1.363], [8.308, 4.154, -1.363], [4.154, 0.0, -1.363], [4.154, 4.154, -1.363], [6.231, 8.308, 0.0], [6.231, 4.154, 0.0], [2.077, 0.0, 0.0], [2.077, 4.154, 0.0], [6.231, 6.231, 1.597], [6.231, 2.077, 1.597], [2.077, 6.231, 1.597], [2.077, 2.077, 1.597], [0.0, 6.231, 3.195], [8.308, 2.077, 3.195], [4.154, 6.231, 3.195], [4.154, 2.077, 3.195], [0.0, 0.0, 4.557], [8.308, 4.154, 4.557], [4.154, 0.0, 4.557], [4.154, 4.154, 4.557], [6.226, 8.299, 5.927], [6.226, 4.158, 5.928], [2.079, -0.01, 5.928], [2.08, 4.158, 5.928], [2.083, 2.074, 7.522], [6.214, 2.073, 7.522], [2.084, 6.228, 7.55], [6.216, 6.228, 7.549], [8.302, 2.071, 9.1], [8.304, 6.227, 9.138], [4.148, 2.071, 9.138], [4.149, 6.227, 9.178], [8.302, 4.128, 10.486], [8.302, 0.015, 10.49], [4.148, 4.129, 10.54], [4.148, 0.015, 10.543], [2.054, 4.098, 11.898], [6.239, 4.098, 11.895], [6.239, 0.046, 11.898], [2.055, 0.044, 11.902], [6.701, 6.224, 13.391], [1.618, 6.222, 13.402], [6.642, 2.075, 13.599], [1.671, 2.074, 13.608], [8.3, 6.243, 15.603], [8.3, 0.714, 15.624], [8.3, 3.465, 15.627], [5.516, 3.485, 15.765], [2.781, 3.488, 15.77], [5.515, 0.697, 15.775], [2.781, 0.694, 15.78], [5.501, 6.244, 15.867], [2.787, 6.244, 15.878], [6.998, 7.656, 17.565], [6.996, 4.831, 17.565], [1.291, 7.663, 17.565], [1.293, 4.825, 17.565], [6.958, 2.094, 17.602], [1.334, 2.094, 17.6], [4.149, 2.095, 17.629], [4.15, 4.8, 17.64], [4.15, 7.687, 17.643], [2.752, 6.246, 19.42], [2.754, 3.477, 19.478], [2.753, 0.708, 19.476], [8.301, 6.246, 19.444], [8.303, 3.47, 19.499], [8.302, 0.714, 19.496], [5.539, 6.246, 19.446], [5.541, 3.48, 19.473], [5.541, 0.705, 19.471], [1.38, 4.871, 21.314], [1.39, 2.092, 21.35], [1.38, 7.622, 21.312], [6.92, 4.864, 21.327], [6.899, 2.093, 21.358], [6.92, 7.63, 21.326], [4.148, 4.869, 21.325], [4.157, 2.092, 21.344], [4.148, 7.626, 21.324], [2.764, 6.248, 23.168], [2.767, 3.491, 23.189], [2.766, 0.695, 23.188], [8.305, 6.247, 23.177], [8.306, 3.488, 23.192], [8.306, 0.698, 23.19], [5.538, 6.247, 23.177], [5.535, 3.491, 23.204], [5.535, 0.695, 23.204]]}}, {"contact_face": "(101)", "contact_strains_percent": [1.8, -2.7], "area_angstrom2": 51.8, "formula": "As24Au25Cu23Ga12In16", "electron_barrier_eV": 0.04, "hole_barrier_eV": 0.48, "interface_energy_J_per_m2": 0.65, "k_mesh": [6, 4, 1], "largest_force_eV_per_angstrom": 0.068, "relaxation_settled": true, "thickest_mixed_layer_angstrom": 0.6, "contact_atoms": 48, "contact_atoms_over_3.6_angstrom_from_the_semiconductors": 28, "structure_from_the_learned_potential": {"lattice_angstrom": [[4.154, 4.154, 0.0], [-8.308, 4.154, 0.0], [-0.77, -1.133, 39.658]], "species": ["Au", "Cu", "Cu", "Au", "Cu", "Cu", "Au", "Au", "Cu", "Cu", "Au", "Au", "Cu", "Au", "Au", "Cu", "Au", "In", "In", "In", "As", "As", "As", "Ga", "Ga", "Ga", "As", "As", "As", "In", "In", "In", "As", "As", "As", "Ga", "Ga", "Ga", "As", "As", "As", "In", "In", "In", "As", "As", "As", "Ga", "Ga", "Ga", "As", "As", "As", "In", "In", "In", "As", "As", "As", "Ga", "Ga", "Ga", "As", "As", "As", "In", "In", "In", "Au", "Au", "In", "Au", "Au", "Cu", "Cu", "Cu", "Cu", "Cu", "Cu", "Cu", "Au", "Au", "Au", "Au", "Au", "Au", "Au", "Au", "Cu", "Cu", "Cu", "Cu", "Au", "Au", "Au", "Au", "Cu", "Cu", "Cu", "Cu"], "cartesian_positions_angstrom": [[-2.499, 2.318, -15.113], [2.206, 3.898, -14.886], [-3.079, 4.858, -14.72], [-0.426, 4.395, -15.002], [0.065, 1.772, -14.854], [-5.038, 2.874, -14.682], [-5.649, 5.438, -14.81], [-3.5, 7.495, -14.72], [-1.324, 3.082, -12.858], [0.887, 5.328, -12.867], [-1.808, 5.709, -12.614], [1.314, 2.692, -12.65], [-4.411, 6.238, -12.532], [-3.845, 3.695, -12.404], [-0.727, 0.52, -12.524], [-6.421, 4.196, -12.412], [-0.194, 4.234, -10.768], [-2.097, 2.054, -10.454], [-6.186, 5.774, -10.247], [-2.091, 6.824, -10.162], [-0.022, 2.049, -8.722], [-4.111, 2.1, -8.684], [-4.155, 6.249, -8.651], [-4.106, 4.185, -7.262], [-0.051, 0.001, -7.266], [-0.0, 4.137, -7.329], [-6.232, 4.155, -5.944], [2.049, 4.153, -5.92], [-2.046, 4.154, -5.922], [-2.077, 6.231, -4.323], [2.077, 2.077, -4.323], [-2.077, 2.077, -4.323], [0.0, 6.231, -2.726], [-4.154, 6.231, -2.726], [0.0, 2.077, -2.726], [-4.154, 4.154, -1.363], [0.0, 0.0, -1.363], [0.0, 4.154, -1.363], [-6.231, 4.154, 0.0], [2.077, 4.154, 0.0], [-2.077, 4.154, 0.0], [-2.077, 6.231, 1.597], [2.077, 2.077, 1.597], [-2.077, 2.077, 1.597], [0.0, 6.231, 3.195], [-4.154, 6.231, 3.195], [0.0, 2.077, 3.195], [-4.154, 4.154, 4.557], [0.0, 0.0, 4.557], [0.0, 4.154, 4.557], [-6.234, 4.157, 5.926], [2.077, 4.149, 5.931], [-2.074, 4.144, 5.927], [-2.08, 6.228, 7.508], [2.064, 2.076, 7.528], [-2.074, 2.07, 7.528], [-4.163, 2.094, 9.12], [-4.153, 6.208, 9.118], [-0.005, 2.067, 9.148], [-0.028, 4.18, 10.465], [-4.124, 8.265, 10.479], [-4.164, 4.153, 10.509], [2.074, 4.123, 11.816], [-2.082, 4.173, 11.89], [-6.233, 4.13, 11.921], [1.845, 2.098, 13.483], [-1.906, 2.031, 13.414], [-2.047, 6.22, 13.6], [0.319, 5.743, 15.355], [-4.633, 6.897, 15.483], [-4.23, 4.237, 15.786], [-6.957, 4.812, 15.831], [-1.496, 3.646, 15.671], [1.082, 3.256, 15.817], [-1.258, 1.069, 15.841], [-2.15, 6.305, 16.16], [-0.479, 4.72, 17.829], [-2.634, 2.534, 17.835], [-3.637, 7.742, 18.028], [-5.712, 5.71, 18.081], [-0.006, 2.069, 18.048], [2.099, 4.118, 18.094], [-5.184, 3.11, 18.329], [-3.11, 5.151, 18.304], [-1.473, 3.538, 20.11], [-4.592, 6.661, 20.339], [0.597, 5.62, 20.161], [-6.655, 4.558, 20.373], [-2.005, 6.1, 20.543], [-0.939, 0.958, 20.301], [-4.041, 4.07, 20.558], [1.106, 3.0, 20.305], [-2.844, 4.916, 22.763], [2.333, 3.892, 22.506], [-4.935, 2.836, 22.688], [0.266, 1.795, 22.556], [-3.396, 7.493, 22.626], [-2.324, 2.359, 22.338], [-5.429, 5.46, 22.645], [-0.29, 4.384, 22.337]]}, "structure_relaxed_in_r2scan": {"lattice_angstrom": [[4.154, 4.154, 0.0], [-8.308, 4.154, 0.0], [-0.737, -1.162, 39.768]], "species": ["Au", "Cu", "Cu", "Au", "Cu", "Cu", "Au", "Au", "Cu", "Cu", "Au", "Au", "Cu", "Au", "Au", "Cu", "Au", "In", "In", "In", "As", "As", "As", "Ga", "Ga", "Ga", "As", "As", "As", "In", "In", "In", "As", "As", "As", "Ga", "Ga", "Ga", "As", "As", "As", "In", "In", "In", "As", "As", "As", "Ga", "Ga", "Ga", "As", "As", "As", "In", "In", "In", "As", "As", "As", "Ga", "Ga", "Ga", "As", "As", "As", "In", "In", "In", "Au", "Au", "In", "Au", "Au", "Cu", "Cu", "Cu", "Cu", "Cu", "Cu", "Cu", "Au", "Au", "Au", "Au", "Au", "Au", "Au", "Au", "Cu", "Cu", "Cu", "Cu", "Au", "Au", "Au", "Au", "Cu", "Cu", "Cu", "Cu"], "cartesian_positions_angstrom": [[-2.504, 2.323, -15.178], [2.19, 3.898, -14.917], [-3.08, 4.86, -14.719], [-0.434, 4.396, -15.083], [0.067, 1.788, -14.869], [-5.038, 2.871, -14.677], [-5.648, 5.434, -14.86], [-3.515, 7.512, -14.787], [-1.308, 3.077, -12.905], [0.9, 5.312, -12.922], [-1.785, 5.69, -12.596], [1.359, 2.672, -12.649], [-4.38, 6.231, -12.584], [-3.83, 3.68, -12.414], [-0.726, 0.521, -12.555], [-6.416, 4.183, -12.422], [-0.16, 4.198, -10.806], [-2.107, 2.045, -10.476], [-6.22, 5.773, -10.233], [-2.087, 6.808, -10.154], [-0.05, 2.04, -8.68], [-4.106, 2.11, -8.648], [-4.169, 6.242, -8.632], [-4.106, 4.186, -7.243], [-0.057, -0.011, -7.247], [-0.005, 4.142, -7.312], [-6.236, 4.155, -5.933], [2.039, 4.152, -5.904], [-2.046, 4.158, -5.904], [-2.077, 6.231, -4.323], [2.077, 2.077, -4.323], [-2.077, 2.077, -4.323], [0.0, 6.231, -2.726], [-4.154, 6.231, -2.726], [0.0, 2.077, -2.726], [-4.154, 4.154, -1.363], [0.0, 0.0, -1.363], [0.0, 4.154, -1.363], [-6.231, 4.154, 0.0], [2.077, 4.154, 0.0], [-2.077, 4.154, 0.0], [-2.077, 6.231, 1.597], [2.077, 2.077, 1.597], [-2.077, 2.077, 1.597], [0.0, 6.231, 3.195], [-4.154, 6.231, 3.195], [0.0, 2.077, 3.195], [-4.154, 4.154, 4.557], [0.0, 0.0, 4.557], [0.0, 4.154, 4.557], [-6.236, 4.159, 5.913], [2.074, 4.152, 5.914], [-2.077, 4.145, 5.913], [-2.088, 6.229, 7.493], [2.058, 2.08, 7.514], [-2.08, 2.07, 7.513], [-4.171, 2.095, 9.084], [-4.163, 6.213, 9.086], [-0.013, 2.072, 9.118], [-0.049, 4.184, 10.435], [-4.141, 8.274, 10.446], [-4.176, 4.153, 10.468], [2.05, 4.135, 11.76], [-2.108, 4.179, 11.837], [-6.244, 4.121, 11.861], [1.976, 2.097, 13.424], [-1.964, 2.035, 13.381], [-2.113, 6.218, 13.576], [0.301, 5.742, 15.332], [-4.573, 6.9, 15.396], [-4.236, 4.24, 15.894], [-6.959, 4.855, 15.764], [-1.485, 3.623, 15.622], [1.12, 3.264, 15.835], [-1.27, 1.067, 15.86], [-2.134, 6.312, 16.173], [-0.467, 4.721, 17.809], [-2.635, 2.53, 17.836], [-3.642, 7.741, 17.99], [-5.704, 5.706, 18.082], [0.005, 2.07, 18.069], [2.103, 4.117, 18.134], [-5.191, 3.115, 18.385], [-3.099, 5.165, 18.346], [-1.484, 3.555, 20.118], [-4.601, 6.68, 20.363], [0.586, 5.63, 20.186], [-6.67, 4.572, 20.394], [-2.017, 6.11, 20.63], [-0.952, 0.979, 20.345], [-4.043, 4.085, 20.634], [1.095, 3.015, 20.362], [-2.816, 4.892, 22.87], [2.365, 3.863, 22.573], [-4.905, 2.81, 22.778], [0.293, 1.762, 22.615], [-3.36, 7.467, 22.653], [-2.298, 2.338, 22.346], [-5.402, 5.429, 22.669], [-0.265, 4.359, 22.359]]}}], "notes_on_the_results": {"notes": ["at electron barriers under 0.17 eV the Fermi level is inside r²SCAN's own conduction band, whose electrons may hold the barrier up", "the search could add or remove atoms at the chemical potentials given, as if from a reservoir, and the interface energy includes what that gained; had the two crystals been their only source, with pure elements left over or the alloy's proportions shifted, the same cells would give 0.78 J/m², or less if those elements reacted in turn", "along (001) this ordered alloy is a stack of pure planes, and the search tried only three of each face's four endings, so which parent compound's layer meets the contact, and a surplus of up to a plane, may come from that limit or from only a slight preference", "the calculated gap is 0.2 to 0.4 eV narrower than the measured one"]}, "run_times": ["structure search with the learned potential PET-MAD, 5 runs (100 to 177 atoms): 606 to 981 s each on 16 vCPUs (AMD EPYC).", "r²SCAN relaxation in our DFT code, 4 runs (100 to 177 atoms): 93 to 361 s each on 16 vCPUs (AMD EPYC).", "r²SCAN single point in our DFT code (140 atoms): 391 s on 60 vCPUs (AMD EPYC).", "r²SCAN single point in our DFT code (177 atoms): 301 s on 60 vCPUs (AMD EPYC).", "r²SCAN single point in our DFT code, 2 runs (100 to 132 atoms): 377 to 419 s each on 16 vCPUs (AMD EPYC)."]}